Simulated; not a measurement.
{"formula": "C6H16B10", "space_group": "P-1", "property": "spin–orbit splittings at the band edges", "method": {"name": "r²SCAN with spin–orbit coupling", "program": "dft", "known_error": "In our tests on 11 semiconductors with no atom heavier than tellurium, r²SCAN's split-off energies were typically 5% under the measured ones (in Carrier and Wei, arXiv:cond-mat/0403409), while its gaps are usually too narrow, and its spin splittings have had only one test against measurement (Sakano et al., arXiv:1205.3005)."}, "notes": ["The bands, and so the gap, were made self-consistent with spin–orbit coupling, with no atom moved.", "The crystal has an inversion, which with time reversal keeps every level twofold, so no band's spins are split.", "Coordinates of k are in the reciprocal axes of the conventional cell.", "The remaining notes are on the crystal's structure and ground state.", "In a crystal of molecules, the gap in r²SCAN+rVV10 was typically 35 to 45% narrower than by G₀W₀ in our tests."], "values": {"r²SCAN_gap_without_the_coupling_eV": 4.52, "r²SCAN_gap_with_the_coupling_eV": 4.52, "valence_top_at": "zone-boundary point k = (0, 0.5, 0.5)", "conduction_bottom_at": "zone-boundary point k = (0.5, 0, −0.5)", "valence_spin_splitting_meV": 0, "valence_spin_splitting_coefficient_α_eV_Å": 0, "conduction_spin_splitting_meV": 0, "conduction_spin_splitting_coefficient_α_eV_Å": 0}, "structure": {"cell": {"a": 6.937, "b": 7.784, "c": 11.476, "alpha": 75.28, "beta": 85.73, "gamma": 69.1}, "sites": [["C", "2i", 0.015, 0.2699, 0.1756], ["C", "2i", 0.0514, 0.3609, 0.2511], ["C", "2i", 0.1343, 0.6571, 0.927], ["C", "2i", 0.1532, 0.0661, 0.2059], ["C", "2i", 0.217, 0.2423, 0.3455], ["C", "2i", 0.2914, 0.0463, 0.321], ["H", "2i", 0.0307, 0.4903, 0.7533], ["H", "2i", 0.0479, -0.0256, 0.6078], ["H", "2i", 0.0573, 0.1215, 0.8226], ["H", "2i", 0.055, 0.6803, 1.0107], ["H", "2i", 0.1574, 0.2378, 0.4368], ["H", "2i", 0.1656, 0.592, 0.411], ["H", "2i", 0.2206, 0.5062, 0.9388], ["H", "2i", 0.2438, 0.7323, 0.9128], ["H", "2i", 0.2546, 0.977, 0.0111], ["H", "2i", 0.3434, 0.297, 0.3384], ["H", "2i", 0.3119, 0.2447, 0.8677], ["H", "2i", 0.3289, 0.0815, 0.6442], ["H", "2i", 0.3588, 0.8199, 0.5223], ["H", "2i", 0.369, 0.5611, 0.1659], ["H", "2i", 0.3709, 0.4768, 0.6185], ["H", "2i", 0.4427, 0.18, 0.1315], ["B", "2i", 0.1026, 0.865, 0.2158], ["B", "2i", 0.1034, 0.9455, 0.3459], ["B", "2i", 0.2324, 0.7061, 0.3511], ["B", "2i", 0.29, 0.9241, 0.116], ["B", "2i", 0.3474, 0.8297, 0.4183], ["B", "2i", 0.3487, 0.6906, 0.2085], ["B", "2i", 0.4089, 0.0419, 0.1833], ["B", "2i", 0.4635, 0.1982, 0.811], ["B", "2i", 0.4655, 0.1112, 0.6815], ["B", "2i", 0.5006, 0.6682, 0.3341]], "relaxed_in": "r²SCAN+rVV10", "starting_structure": "a measured one from the Crystallography Open Database"}, "ground_state": {"method": "r²SCAN+rVV10", "program": "dft", "energy_above_hull_meV_per_atom": 102, "magnetic_order": "none"}, "notes_on_the_results": {"notes": ["Without the coupling, neither edge is a threefold level that lies clear of the other bands, so no split-off energy is given.", "The remaining notes are on the crystal's structure and ground state.", "Its volume ends 8% smaller than in the measured structure from which it began. The calculation leaves out thermal and zero-point expansion."]}, "run_times": {"this_property": ["r²SCAN single point, 2 runs (64 atoms): 5 s (18 k-points) and 17 s (80 k-points) on 16 vCPUs (AMD EPYC).", "r²SCAN single point with band energies, 3 runs (64 atoms, 18 k-points): from 15 s (bands at 30 k-points) to 35 s (bands at 45 k-points) on 16 vCPUs, summing to 84 s.", "r²SCAN+SOC single point with band energies (64 atoms, 18 k-points, with a search for the band edges over many further k-points): 20 s on 16 vCPUs (AMD EPYC).", "Together these used 34 vCPU-minutes."]}}